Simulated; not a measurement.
{"material": "monolayer ZrSe₂ on ZrTe₂", "family": "contacts to monolayer semiconductors", "design": {"channel": "ZrSe2", "contact": "ZrTe2", "face": null}, "system": "monolayer ZrSe₂ on ZrTe₂", "channel": "ZrSe₂", "contact": "ZrTe₂", "contact_structure": "1T", "contact_face": "(0001)", "method": "One unstrained sheet on a slab of the contact, relaxed in r²SCAN+rVV10 by our DFT code, with 0.1 eV of Gaussian smearing, from a structure that the learned potential PET-MAD had chosen and relaxed. The free sheet's HSE06 band edges, with spin–orbit shifts from r²SCAN in VASP, are placed by the electrostatic potential at the sheet's innermost atoms. The values are the cells' weighted mean.", "check_against_measurements": {"summary": "Against published spectra of 18 monolayers on clean conductors (such as those of Bruix et al.), hole barriers were 0.20 eV off (root mean square, and 0.64 at worst), and the change from one channel to another 0.13 eV off, while three monolayer transistors' electron barriers (Xing et al. and Liu et al.) were 0.16 to 0.63 eV under the calculated ones. The change from one contact to another is much less sure: in those spectra it was 0.23 eV off, no better than predicting no change (0.20), and in devices, mostly of thicker flakes that were calculated as one sheet, it was 0.34 eV off against 0.42, a gain that rests on one laboratory's series, with only 5 of 14 large calculated changes measured at half their size or more. One more measured contact gave no result, as its relaxation didn't settle. A later comparison, with one spectrum each of MoSSe, WSSe, PtTe₂, phosphorene, arsenene and PbI₂ (such as that of Sakano et al.), was worse: their hole barriers were 0.38 eV off (0.73 for phosphorene), and a change of channel 0.41 eV, against 0.73 for predicting none. Beyond those, only the dichalcogenides of Mo and W, PtSe₂, InSe and GaSe were compared. The other properties, the metallic compounds and most of the other contacts weren't.", "properties": {"electron barrier": {"bar": "missed, with an error of 0.23 eV in a change of contact in spectra, against 0.20 for predicting no change, though it met the bar in devices and, over all the spectra, for a change of channel", "least_change_taken_as_resolved": "0.45 eV"}, "hole barrier": {"bar": "missed, with an error of 0.23 eV in a change of contact in spectra, against 0.20 for predicting no change, though it met the bar in devices and, over all the spectra, for a change of channel", "least_change_taken_as_resolved": "0.45 eV"}}, "failed": {"a barrier's change between two contacts, against spectra": "an error in a change of 0.23 eV, against a bar of 0.40 and 0.20 for predicting no change, though it beat that against devices"}}, "limits": "This is an ideal, clean and static contact to an undoped sheet, unlike a metal that is evaporated straight onto one. The free sheet's edges are moved rigidly, which leaves out the contact's screening of the gap and the mixing of their states. Barriers read from transistors can be far lower. Only pure Fe, Co and Ni have spin, and no charge density wave is looked for, though a contact's free top layer can relax into one. The sheet can shift one thin slab's work function by up to about 0.3 eV.", "definitions": "The electron barrier is the sheet's conduction edge less the Fermi level, and the hole barrier the Fermi level less its valence edge. The spacing is between the two facing planes of atoms. The work of separation parts the two without letting either relax.", "free_sheet": {"structure": "1T", "lattice_A": [3.792, 3.792], "ionisation_energy_eV": 6.015, "electron_affinity_eV": 4.972}, "values": {"electron_barrier_eV": 0.258, "hole_barrier_eV": 0.784, "work_function_of_slab_underside_eV": 5.011, "vacuum_level_change_on_adding_sheet_eV": 0.213, "rigid_work_of_separation_J_per_m2": 0.247, "spacing_between_outer_planes_A": 3.486}, "cells": [{"contact_thickness": "2 layers", "contact_strains": [-0.011, -0.011], "area_A2": 161.91, "weight": 1, "values": {"electron_barrier_eV": 0.258, "hole_barrier_eV": 0.784, "work_function_of_slab_underside_eV": 5.011, "vacuum_level_change_on_adding_sheet_eV": 0.213, "rigid_work_of_separation_J_per_m2": 0.247, "spacing_between_outer_planes_A": 3.486}, "largest_force_eV_per_A": 0.008, "structure_from_learned_potential": {"cell_A": [[-3.792, 13.137, 0.0], [-9.481, -9.853, 0.0], [0.0, 0.0, 31.217]], "symbols": ["Zr", "Se", "Se", "Zr", "Se", "Se", "Zr", "Se", "Se", "Zr", "Se", "Se", "Zr", "Se", "Se", "Zr", "Se", "Se", "Zr", "Se", "Se", "Zr", "Se", "Se", "Zr", "Se", "Se", "Zr", "Se", "Se", "Zr", "Se", "Se", "Zr", "Se", "Se", "Zr", "Se", "Se", "Te", "Te", "Te", "Te", "Te", "Te", "Te", "Te", "Te", "Te", "Te", "Te", "Zr", "Zr", "Zr", "Zr", "Zr", "Zr", "Zr", "Zr", "Zr", "Zr", "Zr", "Zr", "Te", "Te", "Te", "Te", "Te", "Te", "Te", "Te", "Te", "Te", "Te", "Te", "Te", "Te", "Te", "Te", "Te", "Te", "Te", "Te", "Te", "Te", "Te", "Te", "Zr", "Zr", "Zr", "Zr", "Zr", "Zr", "Zr", "Zr", "Zr", "Zr", "Zr", "Zr", "Te", "Te", "Te", "Te", "Te", "Te", "Te", "Te", "Te", "Te", "Te", "Te"], "positions_A": [[-16.036, -0.557, 22.599], [-16.036, 1.633, 24.165], [-14.111, 0.549, 21.066], [-17.928, 2.72, 22.599], [-17.913, 4.914, 24.163], [-16.02, 3.818, 21.026], [-19.818, 6.002, 22.621], [-19.825, 8.21, 24.163], [-17.934, 7.103, 21.026], [-14.137, 2.732, 22.623], [-14.136, 4.935, 24.163], [-12.214, 3.812, 21.063], [-16.033, 6.007, 22.59], [-16.046, 8.192, 24.167], [-14.135, 7.12, 21.03], [-17.934, 9.292, 22.6], [-17.956, 11.477, 24.182], [-16.031, 10.416, 21.072], [-12.239, 6.01, 22.597], [-12.23, 8.197, 24.168], [-10.339, 7.103, 21.018], [-14.145, 9.287, 22.632], [-14.138, 11.471, 24.217], [-12.26, 10.402, 21.07], [-16.039, 12.579, 22.673], [-16.043, 14.788, 24.211], [-14.134, 13.672, 21.116], [-8.445, 6.007, 22.594], [-8.446, 8.202, 24.153], [-6.545, 7.114, 21.019], [-10.348, 9.288, 22.6], [-10.317, 11.47, 24.182], [-8.452, 10.39, 21.021], [-12.241, 12.569, 22.671], [-12.22, 14.78, 24.21], [-10.362, 13.658, 21.065], [-14.131, 15.862, 22.665], [-14.129, 18.085, 24.176], [-12.236, 16.936, 21.059], [0.0, -0.013, 17.55], [-1.864, 6.575, 17.545], [-2.831, 2.743, 17.569], [-3.786, -1.085, 17.568], [-4.728, -4.92, 17.589], [-4.718, 9.298, 17.553], [-5.672, 5.48, 17.571], [-6.635, 1.665, 17.547], [-7.568, -2.166, 17.55], [-8.521, -6.019, 17.571], [-9.486, 4.381, 17.557], [-10.419, 0.552, 17.511], [-2.207, 0.54, 15.777], [-4.09, 7.101, 15.773], [-5.039, 3.285, 15.778], [-5.988, -0.544, 15.771], [-6.933, -4.386, 15.791], [-6.944, 9.842, 15.79], [-7.889, 6.019, 15.793], [-8.837, 2.195, 15.753], [-9.773, -1.653, 15.75], [-10.726, -5.487, 15.777], [-11.69, 4.918, 15.776], [-12.639, 1.082, 15.752], [-5.377, 11.496, 13.976], [-3.461, 4.929, 13.977], [-4.412, 1.106, 13.976], [-5.357, -2.736, 13.988], [-10.099, 6.578, 13.991], [-6.315, 7.667, 13.99], [-7.252, 3.854, 13.978], [-8.196, 0.01, 13.963], [-9.141, -3.839, 13.976], [-10.104, -7.66, 13.978], [-11.057, 2.75, 13.966], [-12.001, -1.099, 13.964], [0.0, 0.0, 10.582], [-1.896, 6.568, 10.582], [-2.844, 2.737, 10.582], [-3.792, -1.095, 10.582], [-4.74, -4.926, 10.582], [-4.74, 9.305, 10.582], [-5.688, 5.474, 10.582], [-6.636, 1.642, 10.582], [-7.585, -2.19, 10.582], [-8.533, -6.021, 10.582], [-9.481, 4.379, 10.582], [-10.429, 0.547, 10.582], [-2.212, 0.547, 8.793], [-4.108, 7.116, 8.793], [-5.056, 3.284, 8.793], [-6.004, -0.547, 8.793], [-6.953, -4.379, 8.793], [-6.953, 9.853, 8.793], [-7.901, 6.021, 8.793], [-8.849, 2.19, 8.793], [-9.797, -1.642, 8.793], [-10.745, -5.474, 8.793], [-11.693, 4.926, 8.793], [-12.641, 1.095, 8.793], [-5.372, 11.495, 7.0], [-3.476, 4.926, 7.0], [-4.424, 1.095, 7.0], [-5.372, -2.737, 7.0], [-10.113, 6.568, 7.0], [-6.32, 7.663, 7.0], [-7.269, 3.832, 7.0], [-8.217, 0.0, 7.0], [-9.165, -3.832, 7.0], [-10.113, -7.663, 7.0], [-11.061, 2.737, 7.0], [-12.009, -1.095, 7.0]]}, "structure_after_dft": {"cell_A": [[-3.792, 13.137, 0.0], [-9.481, -9.853, 0.0], [0.0, 0.0, 31.217]], "symbols": ["Zr", "Se", "Se", "Zr", "Se", "Se", "Zr", "Se", "Se", "Zr", "Se", "Se", "Zr", "Se", "Se", "Zr", "Se", "Se", "Zr", "Se", "Se", "Zr", "Se", "Se", "Zr", "Se", "Se", "Zr", "Se", "Se", "Zr", "Se", "Se", "Zr", "Se", "Se", "Zr", "Se", "Se", "Te", "Te", "Te", "Te", "Te", "Te", "Te", "Te", "Te", "Te", "Te", "Te", "Zr", "Zr", "Zr", "Zr", "Zr", "Zr", "Zr", "Zr", "Zr", "Zr", "Zr", "Zr", "Te", "Te", "Te", "Te", "Te", "Te", "Te", "Te", "Te", "Te", "Te", "Te", "Te", "Te", "Te", "Te", "Te", "Te", "Te", "Te", "Te", "Te", "Te", "Te", "Zr", "Zr", "Zr", "Zr", "Zr", "Zr", "Zr", "Zr", "Zr", "Zr", "Zr", "Zr", "Te", "Te", "Te", "Te", "Te", "Te", "Te", "Te", "Te", "Te", "Te", "Te"], "positions_A": [[-16.032, -0.552, 22.527], [-16.034, 1.628, 24.109], [-14.113, 0.552, 20.999], [-17.924, 2.724, 22.542], [-17.915, 4.911, 24.111], [-16.022, 3.819, 20.972], [-19.815, 6.008, 22.558], [-19.825, 8.209, 24.105], [-17.932, 7.102, 20.97], [-14.132, 2.735, 22.561], [-14.132, 4.931, 24.11], [-12.214, 3.815, 20.998], [-16.029, 6.012, 22.537], [-16.044, 8.194, 24.113], [-14.137, 7.117, 20.972], [-17.929, 9.298, 22.539], [-17.954, 11.481, 24.121], [-16.034, 10.416, 21.006], [-12.234, 6.014, 22.536], [-12.23, 8.195, 24.109], [-10.341, 7.102, 20.95], [-14.14, 9.293, 22.566], [-14.139, 11.47, 24.154], [-12.26, 10.398, 21.002], [-16.034, 12.585, 22.601], [-16.038, 14.786, 24.15], [-14.132, 13.672, 21.048], [-8.44, 6.013, 22.52], [-8.445, 8.199, 24.091], [-6.544, 7.114, 20.952], [-10.343, 9.291, 22.528], [-10.322, 11.463, 24.122], [-8.452, 10.392, 20.956], [-12.237, 12.574, 22.6], [-12.22, 14.774, 24.149], [-10.357, 13.656, 21.003], [-14.126, 15.868, 22.593], [-14.123, 18.08, 24.115], [-12.232, 16.936, 20.992], [-0.011, -0.011, 17.491], [-1.873, 6.562, 17.488], [-2.838, 2.738, 17.502], [-3.788, -1.088, 17.509], [-4.734, -4.924, 17.531], [-4.728, 9.288, 17.498], [-5.68, 5.471, 17.512], [-6.637, 1.662, 17.491], [-7.568, -2.172, 17.496], [-8.53, -6.021, 17.51], [-9.495, 4.382, 17.502], [-10.427, 0.548, 17.469], [-2.215, 0.548, 15.706], [-4.099, 7.108, 15.711], [-5.049, 3.292, 15.707], [-5.995, -0.536, 15.709], [-6.942, -4.378, 15.728], [-6.951, 9.851, 15.728], [-7.898, 6.026, 15.731], [-8.848, 2.201, 15.701], [-9.783, -1.643, 15.698], [-10.734, -5.479, 15.706], [-11.698, 4.927, 15.712], [-12.645, 1.09, 15.699], [-5.38, 11.488, 13.922], [-3.468, 4.925, 13.917], [-4.421, 1.101, 13.916], [-5.364, -2.738, 13.933], [-10.107, 6.573, 13.935], [-6.321, 7.662, 13.935], [-7.265, 3.847, 13.924], [-8.206, 0.007, 13.916], [-9.147, -3.837, 13.922], [-10.11, -7.665, 13.917], [-11.064, 2.742, 13.917], [-12.005, -1.102, 13.916], [0.0, 0.0, 10.708], [-1.896, 6.568, 10.708], [-2.844, 2.737, 10.708], [-3.792, -1.095, 10.708], [-4.74, -4.926, 10.708], [-4.74, 9.305, 10.708], [-5.688, 5.474, 10.708], [-6.636, 1.642, 10.708], [-7.585, -2.19, 10.708], [-8.533, -6.021, 10.708], [-9.481, 4.379, 10.708], [-10.429, 0.547, 10.708], [-2.212, 0.547, 8.922], [-4.108, 7.116, 8.922], [-5.056, 3.284, 8.922], [-6.004, -0.547, 8.922], [-6.953, -4.379, 8.922], [-6.953, 9.853, 8.922], [-7.901, 6.021, 8.922], [-8.849, 2.19, 8.922], [-9.797, -1.642, 8.922], [-10.745, -5.474, 8.922], [-11.693, 4.926, 8.922], [-12.641, 1.095, 8.922], [-5.372, 11.495, 7.129], [-3.476, 4.926, 7.129], [-4.424, 1.095, 7.129], [-5.372, -2.737, 7.129], [-10.113, 6.568, 7.129], [-6.32, 7.663, 7.129], [-7.269, 3.832, 7.129], [-8.217, 0.0, 7.129], [-9.165, -3.832, 7.129], [-10.113, -7.663, 7.129], [-11.061, 2.737, 7.129], [-12.009, -1.095, 7.129]]}}], "notes_on_the_results": {"notes": ["in the slab's own method the sheet's conduction edge lies at +0.08 eV from the Fermi level, so with 0.1 eV of smearing electrons enter that band and hold the Fermi level there; the electron barrier uses HSE06's edge with its spin–orbit shift, which lies at +0.18 eV from that one"]}, "run_times": ["starting structure from the learned potential PET-MAD (111 atoms): 33 s on 16 vCPUs (AMD EPYC).", "r²SCAN+rVV10 relaxation in our DFT code (111 atoms): 885 s on 60 vCPUs (Intel Xeon).", "r²SCAN+rVV10 single point in our DFT code (111 atoms): 175 s on 60 vCPUs (Intel Xeon).", "r²SCAN+rVV10 single points on the whole and its two parts in our DFT code (111 atoms): 218 s on 60 vCPUs (Intel Xeon)."]}